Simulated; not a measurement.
{"formula": "Ru", "space_group": "P6_3/mmc", "property": "plasma frequency and Fermi velocity", "method": {"name": "r²SCAN", "program": "The DFT code and BoltzTraP2 26.3.1", "known_error": "In our tests on 28 metals, its plasma frequencies missed the measured ones by 13% in the median and were mostly too high, most of all in the magnets Fe and FeSn, at 1.7 and 2.6 times the measured."}, "notes": ["BoltzTraP2 interpolated the bands from 1736 irreducible k-points. The sums over the Fermi surface are at 300 K, without spin–orbit coupling. The plasma frequency is Drude's, unscreened. All electrons are taken to have one mean free path λ, which isn't calculated. Correlations that make electrons heavier are left out.", "The remaining notes are on the crystal's structure and ground state.", "A crystal with this formula and space group has been made, but this one began from another, predicted structure, and needn't have the same arrangement of atoms."], "values": {"plasma_frequency_eV": 8.46, "rms_fermi_velocity_1e5_m_per_s": 5.91, "resistivity_times_mean_free_path_1e-16_ohm_m2": 4.44, "lowest_plasma_frequency_eV": 7.81, "highest_plasma_frequency_eV": 8.77, "resistivity_times_mean_free_path_along_best_axis_1e-16_ohm_m2": 4.33, "resistivity_times_mean_free_path_along_worst_axis_1e-16_ohm_m2": 4.68}, "structure": {"cell": {"a": 2.688, "c": 8.652}, "sites": [["Ru", "2a", 0, 0, 0], ["Ru", "2c", "1/3", "2/3", 0.25]], "relaxed_in": "r²SCAN", "starting_structure": "a calculated one from the Alexandria database"}, "ground_state": {"method": "r²SCAN", "program": "dft", "energy_above_hull_meV_per_atom": 89, "magnetic_order": "none"}, "notes_on_the_results": {"notes": ["The plasma frequency is 8.77 eV in the ab plane and 7.81 along c, with a root mean square of 8.46.", "The resistivity times λ is 4.33 × 10⁻¹⁶ Ω m² in the ab plane and 4.68 along c, with a harmonic mean of 4.44.", "The remaining notes are on the crystal's structure and ground state.", "Another structure of this formula, a measured one (COD 9017842) in space group P6_3/mmc too but with its atoms arranged differently, lies 88 meV per atom below the crystal."]}, "run_times": {"this_property": ["r²SCAN single point with band energies, 6 runs (4 atoms, 1,125 k-points): from 7 s (bands at 132 k-points) to 11 s (bands at 684 k-points) on 4 vCPUs (AMD EPYC), summing to 52 s.", "r²SCAN single point with band energies (4 atoms, 1,125 k-points, bands at 1,736 k-points): 7 s on 16 vCPUs (AMD EPYC).", "BoltzTraP2, band interpolation and Boltzmann transport, 4 runs (4 atoms, 8 bands): from 14 s (305 irreducible k-points) to 27 s (1,736 irreducible k-points) on 4 vCPUs (AMD EPYC), summing to 74 s.", "Together these used 10 vCPU-minutes."]}}